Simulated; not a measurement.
{"formula": "GdCoGa5", "space_group": "P4/mmm", "property": "altermagnetism and spin splitting", "method": {"name": "r²SCAN", "program": "dft", "known_error": "Its classing of a given order agreed with a second analysis for all 137 antiferromagnets in our tests, so it is as sure as the calculated order and structure."}, "notes": ["In the calculated order, spins are opposed in half of the Gd–Gd pairs at 4.20 Å and in all at 5.94 Å. The real crystal's pattern can be another.", "The remaining notes are on the crystal's structure and ground state.", "r²SCAN can choose the wrong magnetic order in a metal."], "values": {"is_altermagnet": false, "largest_spin_moment_within_a_sphere_μB": 7.09}, "structure": {"cell": {"a": 4.2, "c": 6.785}, "sites": [["Gd", "1a", 0, 0, 0], ["Co", "1b", 0, 0, 0.5], ["Ga", "1c", 0.5, 0.5, 0], ["Ga", "4i", 0, 0.5, 0.3129]], "relaxed_in": "r²SCAN", "starting_structure": "a calculated one from the Open Quantum Materials Database"}, "ground_state": {"method": "r²SCAN", "program": "dft", "energy_above_hull_meV_per_atom": 0, "magnetic_order": "antiferromagnetic"}, "notes_on_the_results": {"notes": ["It isn't an altermagnet, since a translation takes one spin's atoms to the other's, which makes the two spins' bands the same at every k-point. None of the orders that were searched is one."]}}